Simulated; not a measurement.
{"film": "amorphous InGaZnO₄", "defect": "one added Cl", "series": "Added Cl atoms in amorphous InGaZnO₄, from site to site", "method": "Plane-wave PAW DFT in our DFT code, at the one k-point (¼, ¼, ¼) and at the film's own fixed lattice. r²SCAN found the structures, with the middle of a smooth cutoff at 330 eV in the searches and then at 540 eV. HSE06, DD-PBE0 and HISS are single points at those structures, at 510 eV. DD-PBE0 has 1/ε∞ = 0.276 of exact exchange, by the film's calculated ε∞, and HISS is a double range-separated hybrid. An even number of electrons was relaxed without spin, and then tested for a lower magnetic state in r²SCAN, but not in the hybrids. \"HSE06, relaxed\" is no single point, but has each structure converged again in HSE06. At each charge DFT relaxed starting structures about the site. Where a first round of those gave a form of the wanted sort, with an even number of electrons, a learned potential proposed more. The lowest form of that sort was taken, which needn't be the lowest in the cell. Where hops were searched, it then settled, step by step, into any lower minimum that it reaches with its charge kept, either over less than 0.2 eV or, if that minimum is no hop away, by a way no higher than its lowest hop. The film wasn't annealed about it. Only the ion Cl⁻ was searched, between the film's atoms or in the place of an O that it pushes out. The first starts lay within about 3.5 Å of the chosen O, and were followed wherever they relaxed to. A hop moves the defect by over 1.5 Å, or changes which anions are bonded to each other. It keeps its charge all the way, and in r²SCAN has a barrier back of at least 0.15 eV. Ways on which the charge leaves for a band weren't aimed at, and don't count. A move of under 2.5 Å counts only if the ion both loses a metal and gains one. Changing places with an O was hardly searched. A hop may only cross the void that it's in, and leaving that can take several times as much, so the lowest doesn't show how mobile it is. A hop's barrier is r²SCAN's highest saddle over the start, with no zero-point energy or correction for images. Where it has several, those within 0.1 eV of that one were tested too, and some lower ones, as where its prefactor is large. Its rate adds the waiting time over any of them that lengthens the wait by a quarter or more in some method. An untested one may still be the slowest. A rate is along that one way, and counts no time in any minimum but the start. A hop's end may fall further. A single hop may be undone, so these aren't the activation energies of diffusion. Climbing-image nudged elastic bands (NEBs) ran towards the likeliest neighbouring minima. A saddle was sought at each hump, and any that converged was relaxed down both sides, until saddles, or NEBs with no hump, joined the two ends, or a few rounds had run. The lowest hops found are given, with each sort of end in turn. Rates are from harmonic transition-state theory with quantum modes and no thermal expansion, times Skodje and Truhlar's tunnelling factor for a parabolic barrier. A prefactor is one saddle's rate divided by exp(−barrier/kT), so it includes the zero-point energy, which the barrier leaves out. Every method's rate has r²SCAN's prefactor, in which any other mode within 15 cm⁻¹ of zero counts as 15. The modes are the whole cell's, at the lower cutoff. Structures and charges are r²SCAN's. A way that was still unjoined after a few rounds of NEBs was dropped, unless those put it under every joined hop, in which case more were run. In, Ga and Zn count as bonded to O, F or N within 2.65, 2.35 and 2.5 Å, and to Cl within 0.35 more. Two anions are bonded within 2.1 Å, or 2.3 with Cl. A metal's count of O leaves out an added O₂. Its bond to O is broken or made if it passes that length by 0.15 Å on both sides.", "film's_making": "The film is modelled by 8 cubic, periodic and stoichiometric cells of 168 atoms, with no surface and no hydrogen of their own. A learned potential cooled each from a melt, at 10 K/ps from 1,900 to 700 K, at no pressure. r²SCAN relaxed the cells to zero pressure, though a cube keeps a shear stress of about 1 GPa, and aged them: it put a vacancy (neutral, and +2) or a proton at each O, or a hydride beside each metal atom, relaxed, undid that and relaxed again, and kept any form that was over 0.04 eV lower with no O–O or metal–metal bond. A wider search can still find lower ones. A sputtered or ALD film isn't made so, and its structure may differ.", "known_errors": "At 14 sites of seven such defects in two compositions, r²SCAN's search was repeated with about twice the starts and paths. Two, of F and Cl in an O's place, found lower starts and hadn't ended. Of the others' 14 lowest barriers, eight stayed within 0.05 eV, and six fell, by 3 to 23%, so a lower hop is often missed. Converged again in cells four times as large, in r²SCAN at the lower cutoff, 13 barriers moved by 0.06 eV (root mean square; 4% of their mean), and one of them by about 20%. Another, which moves 26 atoms, didn't converge there. At the same structures, 94 r²SCAN barriers, none of them O₂'s, differed in VASP by 0.05 eV (root mean square; 4% of their mean), and the oxide ion's by 9%. Against the RPA at the same structures, 131 barriers of F, Cl, N₂ and the oxide ion differed by 8% in r²SCAN, 4% in HSE06, 5% in DD-PBE0 and 14% in HISS (root mean squares, over their mean of 1.3 eV). These defects' prefactors weren't tested, and nor was the harmonic approximation.", "lab_check": "We know of no measured barrier or rate that is surely this defect's, so these values are unchecked.", "cell": {"atoms": "In24 Ga24 Zn24 O96", "side_Å": 12.92, "film's_density_g/cm³": 5.84}, "site": "cell 3, site 151, an O that was chosen at random, apart from its cell's others", "charges": [{"charge": "−1", "start": {"it_is": "a chloride ion", "its_anions": [{"atom": "Cl", "its_metals_(and_how_many_O_each_has)": "In at 2.58 Å (5 O)", "Bader_charge_e": -0.7}]}, "search": "42 relaxations at neighbouring places, 30 NEBs and 18 saddles, some of which may be the same", "hops": [{"hop": "Cl moves to another place", "its_move_Å": 2.91, "its_metals": {"kept": "none", "lost": "In", "gained": "Ga"}, "saddles_on_the_way": 1, "film's_change": {"furthest_move": "O by 2.98 Å", "move_over_0.5_Å": "4 O, 1 Cl, 1 In and 1 Zn", "bonds_broken": "1 In–O, 1 Ga–O and 1 Zn–O", "bonds_made": "4 In–O, 1 Ga–O and 2 Zn–O"}, "saddle": {"its_unstable_mode_moves_most": "Cl", "its_anions": [{"atom": "Cl", "its_metals_(and_how_many_O_each_has)": "Ga at 2.37 Å (4 O)", "Bader_charge_e": -0.7}], "imaginary_wavenumber_cm⁻¹": 51}, "end": {"it_is": "a chloride ion", "its_anions": [{"atom": "Cl", "its_metals_(and_how_many_O_each_has)": "Ga at 2.28 Å (4 O)", "Bader_charge_e": -0.67}]}, "end_over_the_start_eV": {"r²SCAN": 0.48, "HSE06": 0.53, "DD-PBE0": 0.53, "HISS": 0.57, "HSE06, relaxed": 0.53}, "barrier's_range_across_methods": {"eV": 0.02, "percent_of_their_mean": 2}, "zero-point_change_eV": 0.0, "rates": {"100 °C": {"prefactor_THz": 12.0, "log10_of_the_rate_per_second": {"r²SCAN": -0.7, "HSE06": -0.8, "DD-PBE0": -0.7, "HISS": -0.9, "HSE06, relaxed": -0.7}, "range_in_decades": 0.2}, "250 °C": {"prefactor_THz": 13.0, "log10_of_the_rate_per_second": {"r²SCAN": 3.3, "HSE06": 3.2, "DD-PBE0": 3.3, "HISS": 3.1, "HSE06, relaxed": 3.3}, "range_in_decades": 0.2}, "400 °C": {"prefactor_THz": 14.0, "log10_of_the_rate_per_second": {"r²SCAN": 5.5, "HSE06": 5.4, "DD-PBE0": 5.5, "HISS": 5.4, "HSE06, relaxed": 5.5}, "range_in_decades": 0.1}}}], "barriers_of_the_other_hops_that_were_found,_in_r²SCAN_at_the_lower_cutoff_eV": [2.8, 3.17], "notes": ["While its hops were searched, it settled 0.39 eV under the first search's lowest form, in r²SCAN, and they start from there."]}], "note_on_the_runs": "A run of rough relaxations has up to four, with the time of all and the steps of the longest.", "run_times": ["rough r²SCAN relaxations of a search, in our DFT code, 12 runs (169 atoms): 104 to 1,657 s each on 4 vCPUs (AMD EPYC, Intel Xeon).", "rough r²SCAN bands, with their saddles and descents, in our DFT code, 30 runs (169 atoms): 130 to 4,684 s each on 4 vCPUs (AMD EPYC, Intel Xeon).", "r²SCAN saddle search and single point, in our DFT code, 2 runs (169 atoms): 192 to 463 s each on 8 vCPUs (AMD EPYC, Intel Xeon).", "single points in HSE06, DD-PBE0, HISS, with the search for lower states, in our DFT code, 4 runs (169 atoms): 40 to 65 s each on one H100.", "HSE06 saddle search and single point, in our DFT code, 2 runs (169 atoms): 31 to 45 s each on one H100.", "r²SCAN relaxation and single point, in our DFT code, 2 runs (169 atoms): 189 to 708 s each on 8 vCPUs (AMD EPYC, Intel Xeon).", "HSE06 relaxation and single point, in our DFT code, 2 runs (169 atoms): 31 to 32 s each on one H100.", "the whole cell's rough r²SCAN force constants, by finite differences, in our DFT code, 3 runs (169 atoms): 197 to 262 s each on one H100."]}